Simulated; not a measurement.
{"formula": "Ca2PI", "space_group": "R-3m", "property": "infrared spectrum", "method": {"name": "r²SCAN+rVV10, from the harmonic vibrations at Γ and the Born charges, with the response to a field in r²SCAN", "program": "dft", "known_error": "In our tests of r²SCAN on 200 measured infrared and Raman lines of 41 crystals, half of the frequencies were within 1.6% and nine in ten within 7%, soft ones worst, but no intensity was compared with a measurement."}, "notes": ["By symmetry, the optical modes are A1g + Eg, seen in Raman spectra alone; and 2A2u + 2Eu, seen in infrared spectra alone.", "Only a few kinds of bond are examined in naming a mode's motion, so it may also stretch others.", "The lines are at their harmonic, transverse frequencies. Stability away from Γ wasn't calculated. Intensities are areas, averaged over directions and for a mole of the formula as it's written. A relative one has the largest as 100, and is null where symmetry forbids the line. Brackets give the direction of the field that is absorbed. Only the main shares of the kinetic energy are given.", "The values leave out spin–orbit coupling.", "The remaining notes are on the crystal's structure and ground state.", "The gap in r²SCAN+rVV10 is typically 20 to 30% too narrow, by our tests."], "caution": "The crystal's structure or ground state is in some doubt; see the notes after the results.", "structure": {"cell": {"a": 4.28, "c": 22.096}, "sites": [["Ca", "6c", 0, 0, 0.2697], ["P", "3a", 0, 0, 0], ["I", "3b", 0, 0, 0.5]], "relaxed_in": "r²SCAN+rVV10", "starting_structure": "a measured one from the Crystallography Open Database"}, "values": {"infrared_active_lines": 4, "strongest_line_cm-1": 260, "its_intensity_km_per_mol": 1188, "total_intensity_km_per_mol": 1651, "highest_polar_longitudinal_frequency_cm-1": 339, "lines": [{"frequency_cm-1": 73, "symmetry": "Eu (⊥ c)", "relative_intensity": 5, "raman_active": false, "kinetic_energy": "I 47%, Ca 38%"}, {"frequency_cm-1": 111, "symmetry": "A2u (∥ c)", "relative_intensity": 6, "raman_active": false, "kinetic_energy": "I 46%, Ca 44%"}, {"frequency_cm-1": 166, "symmetry": "Eg", "relative_intensity": null, "raman_active": true, "kinetic_energy": "Ca 100%"}, {"frequency_cm-1": 246, "symmetry": "A1g", "relative_intensity": null, "raman_active": true, "kinetic_energy": "Ca 100%"}, {"frequency_cm-1": 258, "symmetry": "A2u (∥ c)", "relative_intensity": 29, "raman_active": false, "kinetic_energy": "P 77%, Ca 23%", "motion": "stretches Ca–P"}, {"frequency_cm-1": 260, "symmetry": "Eu (⊥ c)", "relative_intensity": 100, "raman_active": false, "kinetic_energy": "P 72%, Ca 28%", "motion": "stretches Ca–P"}]}, "ground_state": {"method": "r²SCAN+rVV10", "program": "dft", "energy_above_hull_meV_per_atom": 0, "magnetic_order": "none"}, "notes_on_the_results": {"notes": ["The Born charges, as means over directions and each element's atoms, are 2.22 for Ca, −3.02 for P and −1.42 for I.", "The remaining notes are on the crystal's structure and ground state.", "Learned potentials relaxed some other structures of this formula and put them higher, and DFT didn't calculate them, so one may still be lower."]}, "run_times": {"this_property": ["r²SCAN+rVV10 finite-difference Γ-point phonons with their ground state (4 atoms, 196 k-points): 12 s on 16 vCPUs (AMD EPYC).", "r²SCAN DFPT permittivity and Born charges with their ground state (4 atoms, 196 k-points, further k-points of its own for the field's response): 21 s on 4 vCPUs (AMD EPYC).", "Together these used 4.6 vCPU-minutes."]}}